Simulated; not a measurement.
{"formula": "La4CoBiSb", "space_group": "Cmcm", "property": "magnetic ground state among collinear orders", "method": {"name": "r²SCAN+rVV10", "program": "dft", "known_error": "On metals of V to Ni other than oxides and halides in our tests, it told rightly whether a magnet has a net moment or is an antiferromagnet in 82 of 96, made strong magnets' net moments 14% too large on average, and gave moments to 13 of 22 that have no magnetic order. Its competing phases and elements may have used any of our builds. Put on one zero, their energies agreed within 0.13 meV per atom in nine of ten, but about one magnetic run in fifty ended in another state."}, "notes": ["The values leave out spin–orbit coupling.", "r²SCAN puts the magnetic metals Cr, Fe and Co too low in energy beside many of their compounds, so one that has been made can seem unstable, most of all where that element is among its competing phases."], "structure": {"cell": {"a": 7.011, "b": 17.761, "c": 7.013}, "sites": [["La", "4c", 0, 0.0781, 0.25], ["La", "4c", 0, 0.4197, 0.25], ["La", "8d", 0.25, 0.25, 0], ["Co", "4c", 0, 0.2497, 0.25], ["Bi", "4c", 0, 0.6071, 0.25], ["Sb", "4c", 0, 0.8914, 0.25]], "relaxed_in": "r²SCAN+rVV10", "starting_structure": "a calculated one from the Alexandria database"}, "values": {"magnetic_order": "none", "kind_of_order_is_decided_in_this_method": true, "net_moment_μB_per_formula_unit": 0.0}, "ground_state": {"method": "r²SCAN+rVV10", "program": "dft", "energy_above_hull_meV_per_atom": 33}, "notes_on_the_results": {"notes": ["No lower state came from starting with parallel or opposed spins. The first, coarse run had moments, which died in the relaxation."]}}